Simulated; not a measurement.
{"formula": "Cs2CaZn2S4", "space_group": "C2/m", "property": "effective masses", "method": {"name": "r²SCAN+rVV10 without spin–orbit coupling or phonons, as the bare bands' conductivity masses, averaged over each edge's carriers at 300 K", "program": "The DFT code and BoltzTraP2 26.3.1", "known_error": "In our tests against HSE06 with spin–orbit coupling, r²SCAN's mean masses were 8% off for the electrons of 12 semiconductors and 13% off for the holes of nine, which were mostly too light."}, "notes": ["A carrier's mass is the harmonic mean over directions.", "The distance to the next band is the least at one k-point, among the states within 0.1 eV of the edge.", "The remaining notes are on the crystal's structure and ground state.", "The gap in r²SCAN+rVV10 is typically 20 to 30% too narrow, by our tests."], "values": {"electron_mass_mₑ": 0.43, "electron_masses_by_direction_mₑ": {"along b": 0.24, "at 2° from c": 0.6, "at 2° from the normal to the bc plane": 0.84}, "electron_density_of_states_mass_mₑ": 0.6, "effective_density_of_conduction_states_at_300_K_per_cm3": 1.2e+19, "conduction_bottom_at": "Γ", "distance_to_the_next_conduction_band_eV": 0.19, "hole_mass_mₑ": 1.2, "hole_masses_by_direction_mₑ": {"along b": 0.45, "at 29° from the normal to the ab plane": 7.8, "at 6° from [10−1]": 20}, "hole_density_of_states_mass_mₑ": 2.9, "effective_density_of_valence_states_at_300_K_per_cm3": 1.3e+20, "valence_top_at": "Γ", "distance_to_the_next_valence_band_eV": 0.02}, "structure": {"cell": {"a": 15.333, "b": 4.016, "c": 8.021, "beta": 108.25}, "sites": [["Cs", "4i", 0.1313, 0, 0.5404], ["Ca", "2a", 0, 0, 0], ["Zn", "4i", 0.3293, 0, 0.0283], ["S", "4i", 0.2027, 0, 0.1483], ["S", "4i", 0.4734, 0, 0.2227]], "relaxed_in": "r²SCAN+rVV10", "starting_structure": "a calculated one from the Alexandria database"}, "ground_state": {"method": "r²SCAN+rVV10", "program": "dft", "energy_above_hull_meV_per_atom": 9, "magnetic_order": "none"}, "run_times": {"this_property": ["r²SCAN+rVV10 single point with band energies, 6 runs (9 atoms, 48 k-points): from 3 s (bands at 86 k-points) to 38 s (bands at 320 k-points) on 16 vCPUs, summing to 73 s.", "BoltzTraP2, band interpolation and Boltzmann transport (9 atoms, 5 bands, 614 irreducible k-points): 27 s on 4 vCPUs (Intel Xeon).", "Together these used 21 vCPU-minutes."]}}